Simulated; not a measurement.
{"formula": "BaMgPdAu", "space_group": "R3m", "property": "plasma frequency and Fermi velocity", "method": {"name": "r²SCAN", "program": "The DFT code and BoltzTraP2 26.3.1", "known_error": "In our tests on 28 metals, its plasma frequencies missed the measured ones by 13% in the median and were mostly too high, most of all in the magnets Fe and FeSn, at 1.7 and 2.6 times the measured."}, "notes": ["BoltzTraP2 interpolated the bands from 208 irreducible k-points. The sums over the Fermi surface are at 300 K, without spin–orbit coupling. The plasma frequency is Drude's, unscreened. All electrons are taken to have one mean free path λ, which isn't calculated. Correlations that make electrons heavier are left out."], "structure": {"cell": {"a": 4.632, "c": 16.822}, "sites": [["Ba", "3a", 0, 0, 0], ["Mg", "3a", 0, 0, 0.496], ["Pd", "3a", 0, 0, 0.802], ["Au", "3a", 0, 0, 0.2007]], "relaxed_in": "r²SCAN", "starting_structure": "a calculated one from the Alexandria database"}, "values": {"plasma_frequency_eV": 3.98, "rms_fermi_velocity_1e5_m_per_s": 7.42, "resistivity_times_mean_free_path_1e-16_ohm_m2": 24.2, "lowest_plasma_frequency_eV": 2.65, "highest_plasma_frequency_eV": 4.49, "resistivity_times_mean_free_path_along_best_axis_1e-16_ohm_m2": 20.0, "resistivity_times_mean_free_path_along_worst_axis_1e-16_ohm_m2": 41.8}, "ground_state": {"method": "r²SCAN", "program": "dft", "energy_above_hull_meV_per_atom": 82, "magnetic_order": "none"}, "notes_on_the_results": {"notes": ["The plasma frequency is 4.49 eV in the ab plane and 2.65 along c, with a root mean square of 3.98. On their own k-mesh, these sums have 0.29 states per eV and atom at the Fermi level.", "The resistivity times λ is 20.0 × 10⁻¹⁶ Ω m² in the ab plane and 41.8 along c, with a harmonic mean of 24.2."]}, "run_times": {"this_property": ["r²SCAN single point with band energies, 3 runs (4 atoms, 500 k-points): from 11 s (bands at 208 k-points) to 42 s (bands at 320 k-points) on 4 vCPUs, summing to 75 s.", "BoltzTraP2, band interpolation and Boltzmann transport, 2 runs (4 atoms, 3 bands): 7 s (80 irreducible k-points) and 8 s (208 irreducible k-points) on 4 vCPUs (AMD EPYC).", "Together these used 6.0 vCPU-minutes."]}}